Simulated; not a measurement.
{"series": "Capture at the (0/-1) level of defects on a site of Ga in In₀.₅Ga₀.₅As, with In and Ga in alternate (001) planes (the real alloy is mostly random)", "what_changes": "the atom that is put in", "about": "These values are gathered from the members' own records, and the series may have further members that aren't given here. A pair of members is compared in the methods that have both. The methods disagree on it if two put it in opposite orders, each by more than any stated margin, and it's otherwise too close to tell if one is within that margin. Signs are counted likewise. A percentage is null where the mean size is within the margin. Agreement between methods doesn't show that they're right.", "quantities": [{"quantity": "the level above the valence band, in eV", "methods_and_checks": ["DFT, in supercells of 120 to 224 sites, with the screened hybrid HSE06, r²SCAN with 1/ε∞ of exact exchange (DD-r²SCAN), the middle-range hybrid HISS and plain r²SCAN. Each has its own band edges and its own curves, along the line between the two charges' minima. A small v is a vacancy. HSE06's levels passed their lab check, missing 55 measured ones, mostly in Si, Ge and GaN, by 0.13 eV on average (10% of the gap), while HISS's and r²SCAN's failed it. HSE06's differences within a host missed by 0.14 eV, nearly their own mean size, its only three in oxides were about 0.4 eV too shallow, and no gate oxide or silicon nitride was checked."], "members": [{"member": "Cr_Ga", "note": "It's outside the gap in r²SCAN.", "HSE06": 0.39, "DD-r²SCAN": 0.53, "r²SCAN": 0.47}, {"member": "Fe_Ga", "note": "Its own record has further notes. It's outside the gap in HISS and r²SCAN.", "DD-r²SCAN": 0.45, "HISS": 0.0, "r²SCAN": 0.4}, {"member": "Pd_Ga", "note": "It's outside the gap in r²SCAN.", "HSE06": 0.38, "DD-r²SCAN": 0.44, "HISS": 0.44, "r²SCAN": 0.31}, {"member": "Ag_Ga", "note": "Its own record has further notes.", "HSE06": 0.13, "r²SCAN": 0.09}, {"member": "Pt_Ga", "note": "It's outside the gap in r²SCAN.", "HSE06": 0.5, "DD-r²SCAN": 0.55, "HISS": 0.59, "r²SCAN": 0.4}, {"member": "Au_Ga", "note": "Its own record has further notes.", "HSE06": 0.31, "HISS": 0.35, "r²SCAN": 0.22}]}, {"quantity": "the mean of the two charges' relaxation energies, in eV", "methods_and_checks": ["DFT, in supercells of 120 to 224 sites, with the screened hybrid HSE06, r²SCAN with 1/ε∞ of exact exchange (DD-r²SCAN), the middle-range hybrid HISS and plain r²SCAN. Each has its own band edges and its own curves, along the line between the two charges' minima. A small v is a vacancy. These missed their lab check: 20 in HSE06, mostly in GaN, were too large by 0.17 eV on average (53% of their mean), as an offset and not a factor, though changes within a host were good to 28%."], "members": [{"member": "Cr_Ga", "note": "HISS's rests on an extended curve.", "DD-r²SCAN": 0.14, "r²SCAN": 0.13}, {"member": "Fe_Ga", "note": "Its own record has further notes.", "HSE06": 0.09, "DD-r²SCAN": 0.08, "r²SCAN": 0.07}, {"member": "Pd_Ga", "HSE06": 0.14, "DD-r²SCAN": 0.13, "HISS": 0.16}, {"member": "Ag_Ga", "note": "Its own record has further notes.", "HSE06": 0.05, "DD-r²SCAN": 0.05, "HISS": 0.08, "r²SCAN": 0.04}, {"member": "Pt_Ga", "HSE06": 0.16, "HISS": 0.18, "r²SCAN": 0.13}, {"member": "Au_Ga", "note": "Its own record has further notes.", "HSE06": 0.08, "DD-r²SCAN": 0.07}]}, {"quantity": "the classical barrier to capturing an electron, in eV, where the level is in the gap and the curves give one under 2.5", "methods_and_checks": ["DFT, in supercells of 120 to 224 sites, with the screened hybrid HSE06, r²SCAN with 1/ε∞ of exact exchange (DD-r²SCAN), the middle-range hybrid HISS and plain r²SCAN. Each has its own band edges and its own curves, along the line between the two charges' minima. A small v is a vacancy. These missed their lab check: half of 16 in HSE06 were 0.12 to 2.3 eV where the measured activation energy is under 0.09, so a high one doesn't show that the real capture is slow."], "members": [{"member": "Cr_Ga", "HSE06": 0.01, "DD-r²SCAN": 0.0}, {"member": "Fe_Ga", "note": "Its own record has further notes.", "DD-r²SCAN": 0.04}, {"member": "Pd_Ga"}, {"member": "Ag_Ga", "note": "Its own record has further notes."}, {"member": "Pt_Ga", "HSE06": 0.0, "DD-r²SCAN": 0.0, "HISS": 0.09}, {"member": "Au_Ga", "note": "Its own record has further notes.", "r²SCAN": 0.0}]}, {"quantity": "the classical barrier to capturing a hole, in eV, where the level is in the gap and the curves give one under 2.5", "methods_and_checks": ["DFT, in supercells of 120 to 224 sites, with the screened hybrid HSE06, r²SCAN with 1/ε∞ of exact exchange (DD-r²SCAN), the middle-range hybrid HISS and plain r²SCAN. Each has its own band edges and its own curves, along the line between the two charges' minima. A small v is a vacancy. These missed their lab check: half of 16 in HSE06 were 0.12 to 2.3 eV where the measured activation energy is under 0.09, so a high one doesn't show that the real capture is slow."], "members": [{"member": "Cr_Ga", "note": "HSE06's, DD-r²SCAN's and HISS's rest on an extended curve.", "HISS": 0.04}, {"member": "Fe_Ga", "note": "Its own record has further notes.", "HSE06": 0.04}, {"member": "Pd_Ga", "note": "HSE06's, DD-r²SCAN's and HISS's rest on an extended curve."}, {"member": "Ag_Ga", "note": "Its own record has further notes. HSE06's and r²SCAN's rest on an extended curve.", "HISS": 0.07, "r²SCAN": 0.02}, {"member": "Pt_Ga", "note": "HSE06's, DD-r²SCAN's and HISS's rest on an extended curve."}, {"member": "Au_Ga", "note": "Its own record has further notes. DD-r²SCAN's, HISS's and r²SCAN's rest on an extended curve."}]}]}